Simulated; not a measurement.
{"formula": "Bi2TeO5", "space_group": "P2_1/c", "property": "band gap", "method": {"name": "HSE06, without phonons or spin–orbit coupling, but for the values that name the coupling", "program": "dft", "known_error": "In our tests on 56 compounds of Tl, Pb or Bi, HSE06 without spin–orbit coupling missed the measured gap by 0.5 eV on average, and was usually too wide."}, "notes": ["HSE06's band edges were sought on its k-mesh, at points where the ground state's bands lie at or near their edges, and where its own levels pointed to a narrower gap. So a place that symmetry doesn't fix is usually taken from those bands, and is only rough.", "The change that spin–orbit coupling makes to the gap is from HSE06 made self-consistent with it.", "HSE06's band edges weren't searched for again with the coupling, so its gap with that may really be narrower.", "In our tests on 16 gaps under 4 eV, HSE06 with the coupling was 0.2 eV narrower than measured on average, and it can be 1 eV narrower in an ionic crystal.", "Coordinates of k are in the reciprocal axes of the conventional cell."], "caution": "The crystal's structure or ground state is in some doubt; see the notes after the results.", "values": {"band_gap_eV": 3.13, "gap_type": "indirect, but nearly direct", "valence_top_at": "Γ", "conduction_bottom_at": "near k = (0.36, 0, −0.14)", "least_direct_gap_eV": 3.15, "least_direct_gap_at": "near k = (0.27, 0, −0.12)", "band_gap_with_spin_orbit_eV": 2.88, "least_direct_gap_with_spin_orbit_eV": 2.89}, "measured": ["Measured on Bi2TeO5 (Aem2): band gap 3.21 eV."], "structure": {"cell": {"a": 9.697, "b": 7.69, "c": 7.317, "beta": 100.2}, "sites": [["Bi", "4e", 0.0213, 0.0882, 0.2144], ["Bi", "4e", 0.3737, 0.1689, 0.0384], ["Te", "4e", 0.2736, 0.5936, 0.072], ["O", "4e", 0.1053, 0.6624, 0.8774], ["O", "4e", 0.1255, 0.0801, 0.9804], ["O", "4e", 0.2747, 0.1001, 0.3976], ["O", "4e", 0.3833, 0.0976, 0.7415], ["O", "4e", 0.4073, 0.7289, 0.9864]], "relaxed_in": "r²SCAN", "starting_structure": "a calculated one from the Alexandria database"}, "ground_state": {"method": "r²SCAN", "program": "dft", "energy_above_hull_meV_per_atom": 111, "band_gap_eV": 2.41, "band_gap_with_spin_orbit_eV": 2.18, "magnetic_order": "none"}, "notes_on_the_results": {"notes": ["At their nearest, the two edges' k-points lie 0.25 Å⁻¹ apart.", "The remaining notes are on the crystal's structure and ground state.", "The crystal lies 111 meV per atom above another structure of this formula, a measured one (COD 9013141) in space group Aem2.", "The ground state's band edges weren't searched for again with spin–orbit coupling, so its gap with that may be too wide."]}, "run_times": {"this_property": ["HSE06 single point with band energies (32 atoms, 24 k-points, bands at 6 k-points): 44 s on 32 vCPUs (AMD EPYC).", "HSE06 single point with band energies (32 atoms, 8 k-points, bands at 2 k-points): 30 s on 16 vCPUs (AMD EPYC).", "HSE06+SOC single point with band energies (32 atoms, 8 k-points, bands at 2 k-points): 2.2 min on 32 vCPUs (AMD EPYC).", "Together these used 1.7 vCPU-hours."]}}